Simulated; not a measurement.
{"formula": "Zr4In", "space_group": "Imma", "property": "orbital make-up of the electronic states", "method": {"name": "r²SCAN, with Löwdin's projections of the states", "program": "our DFT code", "known_error": "In our tests on 61 crystals, our DFT code and VASP agreed within 0.05 eV on a centre and 1 point on a share nine times in ten, but another choice of orbitals often changes a share by 10 to 60% of itself, and typically moves a centre by 0.1 eV, or by 0.3 for an early metal's d and 0.7 for a metal's p."}, "notes": ["Our DFT code projects the states on free atoms' orbitals, made orthogonal by Löwdin's method, and our own script averages over energy, so counts and shares are approximate.", "A shell's centre is the mean energy of the middle 80% of its filled states, over all its element's atoms, and its marks are the means around their 10% and 90% points. Its count includes its share of the bonds, so a formally empty shell has one too.", "Energies are from the Fermi level, and states are counted down to −17 eV. A shell may have gaps between its marks, so its centre is a mean and needn't be a level. Weight in a distant band can pull a mark far out, and the centre too.", "Densities of states are of both spins, and are converged to about 5%, except beside narrow peaks and in dips. Those at the Fermi level are averaged over about 0.1 eV, so beside a steep edge they take in its tail.", "The rest of the states lies in shells that aren't named, such as most elements' outer s, or in no orbital, as between the atoms. Most metals' empty p shells aren't projected on, so their neighbours' counts and shares take in part of that weight.", "These states are calculated without spin–orbit coupling, which would split In 5p."], "structure": {"cell": {"a": 4.892, "b": 6.202, "c": 14.805}, "sites": [["Zr", "4a", 0, 0, 0], ["Zr", "4e", 0, 0.25, 0.3982], ["Zr", "8h", 0, 0.003, 0.1994], ["In", "4e", 0, 0.25, 0.6088]], "relaxed_in": "r²SCAN", "starting_structure": "a calculated one from the Alexandria database"}, "values": {"filled_shells": {"Zr 4d": {"electrons_per_atom": 3.1, "centre_eV": -1.31, "lower_mark_eV": -3.1, "upper_mark_eV": -0.2}, "In 5s": {"electrons_per_atom": 1.1, "centre_eV": -6.05, "lower_mark_eV": -6.8, "upper_mark_eV": -3.9}, "In 5p": {"electrons_per_atom": 2.4, "centre_eV": -2.2, "lower_mark_eV": -3.7, "upper_mark_eV": -0.6}}, "states_at_the_fermi_level_per_eV_per_atom": 1.19, "mean_states_per_eV_per_atom_in_ranges_from_the_fermi_level": {"−1.5 to 0 eV": 1.07, "−0.3 to 0 eV": 1.4, "0 to 0.3 eV": 0.96, "0 to 1.5 eV": 0.84}, "shares_at_the_fermi_level_percent": {"Zr 4d": 87, "In 5p": 5, "In 5s": 1, "the rest": 8}, "states_at_the_fermi_level_per_eV_per_atom_of_its_element": {"Zr 4d": 1.29, "In 5s": 0.034, "In 5p": 0.3}}, "ground_state": {"method": "r²SCAN", "program": "our DFT code", "energy_above_hull_meV_per_atom": 112, "magnetic_order": "none"}, "notes_on_the_results": {"notes": ["Within 1.5 eV of the Fermi level the density of states, per eV and atom and averaged over about 0.1 eV, is highest (1.50) at −0.10 eV. It stays above half of that from −1.08 to +0.72 eV. Within 1.5 eV of the Fermi level it is lowest (0.62) at −1.20 eV."]}, "run_times": {"this_property": ["Our DFT code, r²SCAN single point with density of states (10 atoms, 8×8×8 k-mesh, 14×14×14 k-mesh for the density of states): 27 s on 16 vCPUs (AMD EPYC)."]}}